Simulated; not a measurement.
{"formula": "Cr(PO4)F", "space_group": "C2/c", "property": "orbital make-up of the electronic states", "method": {"name": "r²SCAN+U (U = 1 eV on Cr), with Löwdin's projections of the states", "program": "our DFT code", "known_error": "In our tests on eleven compounds of Cr to Ni, VASP's U, which acts on other orbitals than our DFT code's, gave the d states 1 to 9 points more of the valence edge, in one made the lowest empty state another band's, and moved the d states' centre up by up to 0.4 eV and the anion's p down by up to 0.6 in the five where those were compared, while another choice of orbitals often changes a share by 10 to 60% of itself."}, "notes": ["Our DFT code projects the states on free atoms' orbitals, made orthogonal by Löwdin's method, and our own script averages over energy, so counts and shares are approximate.", "A shell's centre is the mean energy of the middle 80% of its filled states, over all its element's atoms, and its marks are the means around their 10% and 90% points. Its count includes its share of the bonds, so a formally empty shell has one too.", "What a shell has below the lowest energy that is counted, as in the 2s bands of N, O and F, is left out, so its count can be short.", "Energies are from the valence-band top, and states are counted down to −12 eV. A shell may have gaps between its marks, so its centre is a mean and needn't be a level. Weight in a distant band can pull a mark far out, and the centre too.", "The U lowers the filled states of the shell that it acts on and raises the empty ones, so these figures depend on its size.", "The shares of the highest filled and the lowest empty state are means over any states that are degenerate with them. Those within 0.3 eV can differ, since a flatter band nearby can outweigh that state.", "The rest of the states lies in shells that aren't named, such as most elements' outer s, or in no orbital, as between the atoms. Most metals' empty p shells aren't projected on, so their neighbours' counts and shares take in part of that weight.", "The remaining notes are on the crystal's structure and ground state.", "r²SCAN+U can choose the wrong magnetic order, or give one to a crystal that really has none."], "caution": "The crystal's structure or ground state is in some doubt; see the notes after the results.", "structure": {"cell": {"a": 6.629, "b": 7.761, "c": 7.128, "beta": 117.02}, "sites": [["Cr", "4a", 0, 0, 0], ["P", "4e", 0, 0.3295, 0.25], ["O", "8f", 0.083, 0.2177, 0.1201], ["O", "8f", 0.1928, 0.4434, 0.4022], ["F", "4e", 0, 0.9121, 0.25]], "relaxed_in": "r²SCAN+U (U = 1 eV on Cr)", "starting_structure": "a calculated one from the Alexandria database"}, "values": {"filled_shells": {"Cr 3d": {"electrons_per_atom": 3.8, "centre_eV": -3.47, "lower_mark_eV": -6.7, "upper_mark_eV": -0.6}, "P 3p": {"electrons_per_atom": 1.0, "centre_eV": -5.58, "lower_mark_eV": -6.8, "upper_mark_eV": -2.4}, "O 2p": {"electrons_per_atom": 4.9, "centre_eV": -3.34, "lower_mark_eV": -7.0, "upper_mark_eV": -0.9}, "F 2p": {"electrons_per_atom": 5.6, "centre_eV": -4.21, "lower_mark_eV": -6.1, "upper_mark_eV": -2.2}}, "shares_within_0.3_eV_of_the_valence_band_top_percent": {"O 2p": 72, "Cr 3d": 23, "F 2p": 2, "P 3p": 1, "the rest": 2}, "shares_within_0.3_eV_of_the_conduction_band_bottom_percent": {"Cr 3d": 59, "O 2p": 34, "P 3p": 3, "F 2p": 1, "the rest": 4}, "shares_of_the_highest_filled_state_percent": {"O 2p": 82, "Cr 3d": 16, "F 2p": 1, "the rest": 1}, "shares_of_the_lowest_empty_state_percent": {"Cr 3d": 67, "O 2p": 22, "P 3p": 5, "F 2p": 1, "the rest": 5}, "other_spins_edge_below_the_valence_band_top_eV": 0.5, "other_spins_edge_above_the_conduction_band_bottom_eV": 2.15, "top_and_bottom_have_opposite_spins": false}, "ground_state": {"method": "r²SCAN+U", "program": "our DFT code", "energy_above_hull_meV_per_atom": 45, "magnetic_order": "ferromagnetic"}, "notes_on_the_results": {"notes": ["The remaining notes are on the crystal's structure and ground state.", "The electrons with a U may settle in several states, and this is the lowest that a search found in this cell.", "In our tests on oxides of tetravalent or pentavalent Cr, so narrow a gap in r²SCAN with a U was typically a quarter of HSE06's. So it may be several times too narrow, though the only one that we could set against measurement was too wide."]}, "run_times": {"this_property": ["Our DFT code, r²SCAN+U single point with density of states (14 atoms, 180 k-points, 1,296-point k-mesh for the density of states, spin-polarised): 47 s on 16 vCPUs (AMD EPYC)."]}}